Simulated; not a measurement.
{"formula": "YSc2N3", "space_group": "P-3m1", "property": "lattice thermal conductivity", "of": {"temperature_K": 300}, "method": {"name": "the phonons' Boltzmann equation with three-phonon, four-phonon and isotope scattering, and wave-like tunnelling between branches, on forces from r²SCAN", "program": "The DFT code, phono3py 4.13 and FourPhonon 1.3, with our own scripts for the force constants", "known_error": "In our test of r²SCAN near 300 K on 44 crystals that are bonded in three dimensions, it lay typically 13% above single crystals' measured values and 50% above polycrystals', and one in ten was off by a factor of 2."}, "notes": ["Y and Sc are ordered here on sites with like surroundings, over which a real sample may mix them at random. The conductivity is the ordered model's. Scattering by disorder is left out, so the disordered alloy's may be several times lower, above all where it mixes unlike masses.", "The conductivity is a mean over directions, for the perfect lattice as it is at 0 K, whether or not that survives to this temperature.", "The force constants were fitted to the forces in 124 randomly displaced supercells, with Born charges found by perturbation theory with r²SCAN.", "The strongest bonds set the cubic forces' share, which says little of a loosely held atom.", "The carriers' medians are weighted by the heat that each mode carries, and that of the free path needn't be the product of the other two. These medians follow whichever modes still carry the heat, so more scattering can raise them.", "Branches are counted from the lowest at each wavevector.", "The phonons' mesh has 2,023 wavevectors, and a listed mode's share of the heat is that of all its equivalent wavevectors together. The modes nearest Γ also stand for the longer waves that the mesh misses, so their shares, and those of the lowest frequencies, depend on the mesh.", "Tunnelling between branches is in the conductivity, and is left out of the shares of the heat and of the medians.", "The grains' walls are taken to scatter every phonon. The values by axis within one grain have the bulk crystal's tunnelling.", "Wavevectors q are in the reciprocal axes of the conventional cell."], "caution": "The crystal's structure or ground state is in some doubt; see the notes after the results.", "values": {"conductivity_W_per_m_K": 16, "conductivity_by_axis_W_per_m_K": {"a": 16, "b": 16, "c": 15}, "isotopically_pure_conductivity_W_per_m_K": 16, "conductivity_in_100_nm_grains_W_per_m_K": 10, "conductivity_by_axis_within_one_100_nm_grain_W_per_m_K": {"a": 11, "b": 11, "c": 8.5}, "frequency_below_which_heat_is_carried_in_100_nm_grains_cm-1": {"50%": 167, "90%": 380}, "percent_of_heat_by_the_lowest_three_branches_in_100_nm_grains": 51, "lattice_thermal_diffusivity_mm2_per_s": 6.1, "isochoric_heat_capacity_MJ_per_m3_K": 2.62, "heat_carriers": {"median_free_path_nm": 40, "median_speed_km_per_s": 4.6, "median_lifetime_ps": 9.8, "percent_of_heat_capacity_that_carries_half_the_heat": 1.2}, "frequency_below_which_heat_is_carried_cm-1": {"50%": 116, "90%": 340}, "percent_of_heat_by_frequency_cm-1": {"0 to 50": 13, "50 to 100": 29, "100 to 150": 19, "150 to 200": 11, "200 to 250": 8, "250 to 300": 6, "300 to 350": 3, "350 to 400": 5, "over 400": 5}, "percent_of_heat_by_branch": {"1": 16, "2": 27, "3": 24, "4": 6, "5": 3, "6": 4, "7 to 18": 21}, "modes_that_carry_the_most_heat": [{"branch": 3, "at": "q = (1/17, 0, 0)", "equivalent_wavevectors": 6, "frequency_cm-1": 61, "speed_km_per_s": 8.7, "lifetime_ps": 33, "percent_of_heat": 4.9}, {"branch": 3, "at": "q = (0, 0, 1/7)", "equivalent_wavevectors": 2, "frequency_cm-1": 54, "speed_km_per_s": 9.0, "lifetime_ps": 78, "percent_of_heat": 3.8}, {"branch": 1, "at": "q = (1/17, 0, 1/7)", "equivalent_wavevectors": 6, "frequency_cm-1": 49, "speed_km_per_s": 5.2, "lifetime_ps": 76, "percent_of_heat": 3.4}, {"branch": 3, "at": "q = (0, 1/17, 1/7)", "equivalent_wavevectors": 6, "frequency_cm-1": 81, "speed_km_per_s": 8.5, "lifetime_ps": 27, "percent_of_heat": 3.2}, {"branch": 2, "at": "q = (1/17, 0, 1/7)", "equivalent_wavevectors": 6, "frequency_cm-1": 50, "speed_km_per_s": 5.2, "lifetime_ps": 63, "percent_of_heat": 2.8}, {"branch": 1, "at": "q = (1/17, 0, 0)", "equivalent_wavevectors": 6, "frequency_cm-1": 36, "speed_km_per_s": 5.1, "lifetime_ps": 44, "percent_of_heat": 2.3}, {"branch": 2, "at": "q = (0, 1/17, 1/7)", "equivalent_wavevectors": 6, "frequency_cm-1": 49, "speed_km_per_s": 5.3, "lifetime_ps": 45, "percent_of_heat": 2.0}, {"branch": 3, "at": "q = (1/17, 1/17, 1/7)", "equivalent_wavevectors": 12, "frequency_cm-1": 114, "speed_km_per_s": 7.7, "lifetime_ps": 11, "percent_of_heat": 1.7}], "heat_capacity_weighted_anharmonic_linewidth_percent_of_frequency": 1.7, "cubic_forces_at_classical_thermal_displacements_percent_of_harmonic": 11, "four_phonon_percent_of_heat_carrying_phonons_scattering": 5, "tunnelling_percent_of_conductivity": 3}, "structure": {"cell": {"a": 3.278, "c": 8.029}, "sites": [["Y", "1a", 0, 0, 0], ["Sc", "2d", "1/3", "2/3", 0.3404], ["N", "1b", 0, 0, 0.5], ["N", "2d", "1/3", "2/3", 0.8198]], "relaxed_in": "r²SCAN", "starting_structure": "a calculated one from the Open Quantum Materials Database"}, "ground_state": {"method": "r²SCAN", "program": "dft", "energy_above_hull_meV_per_atom": 54, "magnetic_order": "none"}, "notes_on_the_results": {"notes": ["The conductivity would be 6% higher without four-phonon scattering, and unchanged in the relaxation-time approximation.", "Our own correction for the longest sound waves, which phono3py's mesh samples poorly, gives 11% of the conductivity.", "Tunnelling isn't calculated again for the mean values without four-phonon scattering, with one isotope of each element and in grains, but is held at 0.42 W/(m K).", "By the fitted force constants, the lowest optical mode at Γ is 149 cm⁻¹, moving the atoms mostly perpendicular to c, with 53% of its kinetic energy on Y and 44% on Sc; and the lowest mode of the waves that double the cell, at A, is 91 cm⁻¹, moving the atoms mostly perpendicular to c, with 77% of its kinetic energy on Y and 15% on Sc.", "A separate calculation of its harmonic spectrum, by frozen waves, found no imaginary mode at its own wavevectors.", "The remaining notes are on the crystal's structure and ground state.", "In r²SCAN, a gap as narrow as this crystal's is often half the real one, or less."]}, "run_times": {"this_property": ["Drawing of randomly displaced supercells: 1 s on 4 vCPUs (AMD EPYC).", "r²SCAN single point, 98 runs: from 9 s (24 atoms, 60 k-points) to 29 s (30 atoms, 96 k-points) on 16 vCPUs (AMD EPYC), summing to 25 min.", "r²SCAN single point, 30 runs (18 atoms): from 21 s (75 k-points) to 34 s (72 k-points) on 4 vCPUs (AMD EPYC), summing to 14 min.", "r²SCAN DFPT permittivity and Born charges with their ground state (6 atoms, 400 k-points, 1,176-point k-mesh for the density and further k-points of its own for the field's response): 17 s on 16 vCPUs (AMD EPYC).", "phono3py and FourPhonon, phonon Boltzmann transport with three-phonon scattering and randomly sampled four-phonon processes, after a fit of force constants to given forces (6 atoms, 2,023 three-phonon q-points): 3.0 min on 16 vCPUs (AMD EPYC).", "Together these used 8.5 vCPU-hours."]}}